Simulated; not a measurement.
{"material": "amorphous Sb₅₉S₂₉Te₁₂", "nominal_atomic_percent": {"S": 29.0, "Sb": 59.0, "Te": 12.0}, "how_its_cells_were_made": "A learned potential (a NEP) cooled 6 melts of about 100 atoms (starting temperature 1200 K) at 0.7 to 2.1 K/ps, under 0.3 GPa, and another, PET-MAD, annealed them. VASP, in r²SCAN+rVV10 without spin, then relaxed each glass's atoms and volume at 0 K. The melts were cooled under a load, which was chosen to bring six trial glasses near their measured densities. So fast a quench leaves more disorder than a real glass has, and the composition may really crystallise or unmix.", "cell": "Number 1 of 6. One cell's values scatter about the glass's.", "atoms_in_the_cell": {"S": 29, "Sb": 58, "Te": 12}, "structure": {"method": "A learned potential's quench, last relaxed in r²SCAN+rVV10 by our DFT code.", "cubic_cell_side_angstrom": 14.455, "positions_angstrom": {"S": [[1.37, 6.68, 7.86], [1.4, 8.19, 11.0], [14.0, 5.87, 2.82], [3.8, 10.53, 10.89], [0.68, 14.07, 14.44], [2.64, 3.76, 6.98], [6.76, 3.22, 5.84], [9.98, 4.93, 6.39], [0.81, 7.67, 0.14], [8.09, 11.8, 1.24], [2.46, 10.71, 0.72], [5.38, 9.42, 2.74], [13.17, 11.46, 4.57], [4.11, 4.81, 10.01], [2.69, 11.6, 3.93], [7.15, 2.61, 10.0], [6.39, 12.11, 4.5], [7.69, 5.51, 12.52], [13.33, 3.86, 7.56], [12.86, 9.9, 9.06], [12.45, 2.53, 13.1], [13.67, 5.64, 12.21], [12.71, 0.74, 5.48], [4.41, 7.14, 6.12], [12.59, 8.7, 12.36], [3.64, 13.47, 12.57], [7.83, 8.55, 14.33], [1.11, 13.36, 6.33], [0.28, 12.18, 11.32]], "Sb": [[11.25, 5.9, 0.35], [6.69, 8.86, 10.03], [13.84, 14.33, 12.32], [4.79, 11.87, 2.67], [1.34, 0.46, 8.31], [10.43, 6.9, 3.0], [10.21, 8.77, 5.67], [9.46, 3.66, 0.61], [9.54, 8.99, 10.31], [8.15, 5.16, 2.76], [11.61, 2.68, 2.3], [6.52, 0.04, 5.26], [9.33, 11.26, 13.59], [4.05, 3.46, 12.11], [13.27, 3.55, 10.98], [0.22, 2.2, 6.23], [14.06, 13.33, 2.15], [7.35, 6.31, 8.73], [11.3, 14.28, 1.97], [4.82, 3.6, 4.34], [2.05, 8.32, 4.07], [5.75, 2.92, 1.68], [5.42, 1.12, 10.98], [0.61, 10.05, 13.55], [13.44, 3.94, 0.48], [13.54, 7.59, 10.3], [7.81, 9.5, 2.14], [3.26, 12.11, 6.27], [2.61, 12.64, 10.47], [11.8, 10.68, 11.08], [1.91, 6.4, 12.67], [9.55, 10.57, 7.81], [10.87, 11.08, 3.84], [12.89, 7.86, 6.07], [10.18, 6.75, 8.35], [12.05, 5.31, 4.87], [13.71, 8.36, 3.32], [7.0, 0.06, 13.17], [8.14, 1.08, 8.39], [3.77, 0.93, 4.79], [6.86, 7.46, 6.14], [12.6, 13.02, 6.62], [9.43, 1.29, 12.27], [6.34, 6.57, 14.31], [8.84, 2.98, 4.5], [9.76, 13.86, 10.12], [3.04, 8.37, 1.34], [4.89, 11.31, 12.96], [3.92, 1.67, 7.63], [1.79, 2.1, 0.53], [1.82, 4.58, 9.12], [11.11, 2.75, 7.67], [1.79, 5.39, 3.8], [3.45, 7.91, 8.27], [11.04, 13.72, 13.62], [6.72, 10.1, 7.39], [7.39, 12.11, 11.62], [9.86, 6.7, 12.32]], "Te": [[0.61, 1.93, 3.04], [4.5, 7.84, 12.6], [10.51, 4.28, 10.1], [1.65, 2.07, 11.45], [7.74, 1.05, 2.55], [12.92, 11.02, 0.68], [12.29, 0.47, 9.32], [9.86, 13.02, 5.6], [3.03, 4.86, 1.27], [1.82, 10.18, 7.71], [6.14, 13.57, 8.15], [4.17, 0.66, 1.13]]}}, "density": {"method": "The volume that VASP's r²SCAN+rVV10 gave after the learned potential's quench.", "known_error": "It was about 4% under the measured density in 32 chalcogenide glasses and films.", "g_per_cm3": 5.24}, "thermal_conductivity": {"method": "Calculated by the harmonic theory of Allen and Feldman, in r²SCAN+rVV10 without spin, by our plane-wave PAW DFT code. That relaxed the cell's atoms again at its volume, to 0.003 eV/Å, and found its force constants by perturbation theory, at 300 eV and Γ. They were interpolated to 4×4×4 wavevectors. The long-ranged forces of the Born charges are left out in this cell, where the filled and empty levels at that k-point, which may be a defect's, lie within 0.5 eV, and the levels there are smeared by 0.05 eV. A mode's diffusivity sums its couplings to the others by the heat flux, and we gave that sum's delta function a Gaussian's standard deviation of 0.37 meV, which is four spacings of the lower half of the modes. The modes have Bose–Einstein statistics, and the structure is frozen at every temperature. Anharmonicity, the long free paths of sound waves, any electrons' heat and a film's interfaces are left out.", "known_error": "It usually reads low, and it failed its check on changes. For about 35 chalcogenide glasses and films at room temperature, it gave a median of about 0.75 of the measured value, and 0.6 to 1.15 for eight in ten. Most bulk selenides read about 0.7, as did Ge₂Sb₂Te₅, the best-measured film, while one laboratory's films and two Te-rich glasses mostly read high. It followed the changes among bulk Ge–Ga–Se glasses, but among like tellurides it did worse than assuming none. Other temperatures are unchecked, and many such glasses soften or crystallise below 600 K.", "cautions": ["Some of these results are doubtful; see the notes after them."], "at_300_k_w_per_m_k": 0.159, "along_x_y_and_z_at_300_k_w_per_m_k": [0.17, 0.159, 0.148], "by_temperature_w_per_m_k": {"100 K": 0.146, "150 K": 0.153, "200 K": 0.156, "250 K": 0.158, "300 K": 0.159, "400 K": 0.16, "500 K": 0.16, "600 K": 0.16}, "notes_on_the_results": {"cautions": ["In this cell, some interpolated modes away from Γ are imaginary, and are left out."]}}, "notes_on_the_results": {"remarks": ["1 of the 6 melts showed Bragg peaks at first, and ended amorphous only when cooled again, faster."]}, "run_times": ["r²SCAN+rVV10 relaxation, perturbation theory and Allen–Feldman sums in our DFT code (99 atoms): 878 s on 16 vCPUs (AMD EPYC)."]}